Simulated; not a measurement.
{"formula": "Ag2BeGeSe4", "space_group": "I-4", "property": "elastic stiffness", "method": {"name": "r²SCAN, from the stresses under strains of about 1% with the atoms relaxed, at 0 K", "program": "dft", "known_error": "In our tests of r²SCAN on semiconductors and insulators without moments, the bulk modulus was typically 6% from the measured one (167 crystals), and the shear modulus 4%, mostly too high (57)."}, "notes": ["The constants are the independent ones, in Voigt's notation, with x along a and y in the plane of a and b.", "The first three moduli are a polycrystal's, as Hill's means of Reuss's and Voigt's bounds, and they give the sound speeds and the Debye temperature. The hydrostatic bulk modulus is a single crystal's, in the limit of zero pressure. The minimum conductivity is Cahill's estimate of what vibrations alone would carry in the same solid fully disordered, at high temperature, and isn't the crystal's.", "An elastically stable crystal can still have unstable vibrations.", "The remaining notes are on the crystal's structure and ground state.", "r²SCAN puts Cu's and Ag's filled d levels too high, so such a compound's gap is typically 0.6 to 1.1 eV too narrow, and can close."], "structure": {"cell": {"a": 5.936, "c": 10.445}, "sites": [["Ag", "2a", 0, 0, 0], ["Ag", "2c", 0, 0.5, 0.25], ["Be", "2b", 0, 0, 0.5], ["Ge", "2d", 0, 0.5, 0.75], ["Se", "8g", 0.2023, 0.2414, 0.6182]], "relaxed_in": "r²SCAN", "starting_structure": "a calculated one from the Alexandria database"}, "values": {"bulk_modulus_GPa": 59.4, "shear_modulus_GPa": 18.5, "young_modulus_GPa": 50.2, "poisson_ratio": 0.36, "elastically_stable": true, "elastic_constants_GPa": {"C11": 83.5, "C12": 51.8, "C13": 50.5, "C33": 67.0, "C44": 20.0, "C66": 30.4, "C16": -0.2}, "density_g_per_cm3": 5.53, "hydrostatic_bulk_modulus_GPa": 58.9, "bulk_modulus_bounds_GPa": [58.9, 60.0], "shear_modulus_bounds_GPa": [17.4, 19.5], "universal_anisotropy_index": 0.61, "bulk_over_shear_modulus": 3.22, "young_moduli_along_x_y_z_GPa": [41.3, 41.3, 29.3], "linear_compressibilities_along_x_y_z_per_TPa": [4.16, 4.16, 8.65], "longitudinal_sound_speed_km_per_s": 3.9, "transverse_sound_speed_km_per_s": 1.83, "mean_sound_speed_km_per_s": 2.06, "debye_temperature_K": 215, "minimum_lattice_thermal_conductivity_W_per_m_K": 0.52}, "ground_state": {"method": "r²SCAN", "program": "dft", "energy_above_hull_meV_per_atom": 8, "magnetic_order": "none"}, "run_times": {"this_property": ["r²SCAN relaxation in a fixed cell for the elastic constants, 4 runs (8 atoms, 5×5×5 k-mesh): from 24 s (5 steps) to 57 s (8 steps) on 16 vCPUs, summing to 2.4 min.", "r²SCAN relaxation in a fixed cell for the elastic constants (8 atoms, 5×5×5 k-mesh, 2 steps): 15 s on 4 vCPUs (AMD EPYC).", "Together these used 39 vCPU-minutes."]}}